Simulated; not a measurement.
{"fragment": "BH2OC(CF3)(CHC(CF3)(O))", "formula": "BC5H3O2F6", "face": "Rh(111)", "about": "Part of a network of reactions for the thermal atomic layer deposition of Rh on itself. The slab was cut from the crystal at rev-vdW-DF2's lattice (a = 3.811 Å), and is 6.6 Å thick, with its lowest 50% of atoms held. In rev-vdW-DF2's tests of this slab with Cl, CO and an adatom, a finer k-mesh than the energies' moved an energy of adsorption by up to 0.01 eV (0.6%), a wider cell (where the site was the same) by 0.04 eV (2.1%), and more held layers by 0.06 eV (3.0%), where the percentages are of those energies' mean size. The clean slab has no moment in rev-vdW-DF2, but r²SCAN+rVV10 has a magnetic state that is 3 meV an atom lower, which isn't used.", "method": "Plane-wave PAW DFT. rev-vdW-DF2 made the structures and vibrations, from starts that learned potentials proposed, and r²SCAN+rVV10, optB88-vdW and RPBE are single points on those structures. optB88-vdW is close kin to rev-vdW-DF2, so their agreement shows little, and RPBE has no dispersion, so it binds large fragments too weakly. A star marks what is adsorbed. Each fragment is alone in its cell on a clean face, where a film that grows is crowded and rough. Energies are electronic, with no zero-point energy unless they say so. The slab is Rh100, with its lowest 50 atoms held, in a cell of 1.57 nm² by 25 Å, with a dipole correction. Its k-mesh is 2×2 shifted for structures and 3×3 for energies, which are extrapolated from a Gaussian smearing of 0.2 eV. Each energy had a search for lower electronic states. rev-vdW-DF2's also tested for a magnet, and the other methods have spin only where it found one. Free molecules and solids were relaxed in rev-vdW-DF2 too, in cells and meshes of their own, and each method has one cutoff for them and the slab. Atoms count as bonded within 1.22 times the sum of their covalent radii plus 0.1 Å, and hollows of different stacking aren't told apart. Wavenumbers are with the slab held still, so by the reduced mass the stretch of a bond to one of its atoms is too low, by up to about half where that atom is much the lighter.", "search": "The learned potential PET-MAD relaxed 112 starts, which were made by docking it at random sites. It then tried 96 changes to the lowest. Another learned potential relaxed 144 more starts. DFT relaxed 4 of the proposed structures.", "known_errors": ["Against 9 binding energies of H, O and small molecules on Ru, Rh and Ir, derived from measurements, the mean absolute error was 0.33 eV (29% of the mean size) in rev-vdW-DF2, 0.49 (43%) in r²SCAN+rVV10, 0.33 (29%) in optB88-vdW and 0.29 (25%) in RPBE. In rev-vdW-DF2, all of them were too strong. RPBE's error is mostly that of NH₃ and two alkanes, which it binds too weakly or not at all. In rev-vdW-DF2, 7 differences between them of over 0.2 eV (0.61 on average) were 25% off, and 100% had the right sign. So rev-vdW-DF2 missed our pass mark (0.2 eV and 25%, with differences under 50% off and 85% right in sign). Trends between faces are barely tested. No measured case had a halogen, a precursor or a large ligand, or was on Mo or a compound.", "A random 75 early fragments were searched again, about three times as hard and from another seed. In rev-vdW-DF2 that found a state over 0.1 eV lower (3% of a mean formation energy) in 6 of them, by at most 0.8 eV. The larger ones among them had had about 50 to 65 starts on PET-MAD, where later ones have 112."], "first_starts_that_became_something_else_on_PET-MAD": {"BHOC(CF3)(CHC(CF3)(O))* + H*": 36, "cyclo[BC(CF3)(CHC(CF3)(O))O]* + 2 H*": 14, "BOC(CF3)(CHC(CF3)(O))* + 2 H*": 9, "cyclo[BHOC(CF3)CHC(CF3)O]* + H*": 2, "others": 3}, "adsorption_energy_eV": {"reaction": "BH2OC(CF3)(CHC(CF3)(O))(g) → BH2OC(CF3)(CHC(CF3)(O))*", "rev-vdW-DF2": -2.39, "r²SCAN+rVV10": -3.14, "optB88-vdW": -2.27, "RPBE": -0.15, "range": "2.99 eV, 150% of their mean size (0.87 eV without RPBE)", "signs": "agree"}, "formation_energy_eV": {"reaction": "BH3(g) + 2 H2O(g) + 5 CH4(g) + 6 HF(g) → BH2OC(CF3)(CHC(CF3)(O))* + 15 H2(g)", "rev-vdW-DF2": 5.8, "r²SCAN+rVV10": 5.85, "optB88-vdW": 5.71, "RPBE": 9.89, "range": "4.18 eV, 61% of their mean size (0.14 eV without RPBE)", "signs": "agree"}, "desorption": {"about": "Whole, by detailed balance with an ideal gas, assuming that every collision sticks with no barrier, on 15 sites a nm². It may react sooner. The adsorbate's atoms vibrate harmonically on a rigid slab, with imaginary modes and those under 50 cm⁻¹ raised to that, which understates the entropy of what is loosely bound.", "°C": [200, 300, 400], "rev-vdW-DF2_zero_point_change_on_adsorbing_eV": -0.22, "free_energy_of_adsorption_at_10_Pa_eV": {"rev-vdW-DF2": [-1.1, -0.8, -0.51], "r²SCAN+rVV10": [-1.85, -1.55, -1.26], "optB88-vdW": [-0.98, -0.68, -0.39]}, "log10_rate_constant_per_s": {"rev-vdW-DF2": [-8.0, -3.3, -0.1], "r²SCAN+rVV10": [-16.0, -9.9, -5.8], "optB88-vdW": [-6.7, -2.3, 0.8], "range": [9.3, 7.6, 6.6]}, "unbound_at_this_structure_or_too_weakly_bound_for_a_rate_in": ["RPBE"]}, "in_rev-vdW-DF2": {"bonded": "B to 3 Rh; H to 1 Rh (×2); C to 1 Rh (×3); O to 2 Rh", "bonds_to_the_slab_Å": {"B1–Rh(s)": [2.09, 2.2, 2.26], "H2–Rh(s)": [1.78], "H3–Rh(s)": [1.62], "C5–Rh(s)": [2.17], "C6–Rh(s)": [2.15], "C8–Rh(s)": [2.07], "O9–Rh(s)": [2.17, 2.2]}, "own_bonds_Å": {"B1–H2": 1.36, "B1–O4": 1.42, "O4–C5": 1.41, "C5–C6": 1.43, "C6–C8": 1.5, "C8–O9": 1.4, "C8–C10": 1.53, "C10–F11": 1.35, "C10–F12": 1.36, "C10–F13": 1.36, "C5–C14": 1.54, "C14–F15": 1.36, "C14–F16": 1.35, "C14–F17": 1.35}, "bader_charge_e": -0.73, "bader_charges_e": {"B1": 1.24, "O4": -1.24, "C5": 0.45, "C6": -0.07, "C8": 0.46, "O9": -0.91, "C10": 1.75, "F11": -0.64, "F12": -0.64, "F13": -0.61, "C14": 1.76, "F15": -0.61, "F16": -0.64, "F17": -0.64}, "work_function_eV": {"clean": 5.42, "with_it": 5.65}, "d_band_centre_of_the_bonded_atoms_when_clean_eV": -1.77, "largest_move_of_a_slab_atom_Å": 0.3, "wavenumbers_cm-1": "40 50 51 62 70 81 116 146 176 211 226 237 262 298 316 348 362 384 431 447 470 490 508 528 535 561 585 599 657 684 693 698 749 789 881 929 982 1038 1046 1063 1080 1102 1121 1175 1188 1206 1271 1399 1621 1902 3003", "structure_Å": "B1 0.00 0.00 1.55; H2 -0.14 -1.31 1.89; H3 1.56 0.18 1.60; O4 -0.52 0.90 2.52; C5 -0.10 2.23 2.36; C6 -0.97 3.35 2.17; H7 -0.53 4.29 2.55; C8 -2.44 3.51 1.95; O9 -2.71 4.87 1.74; C10 -3.35 2.93 3.04; F11 -3.25 1.59 3.13; F12 -4.65 3.25 2.84; F13 -3.00 3.44 4.25; C14 1.06 2.51 3.33; F15 0.56 2.55 4.60; F16 2.02 1.56 3.31; F17 1.65 3.70 3.10; Rh(s) -1.44 0.54 -0.02; Rh(s) -0.08 -1.78 0.17; Rh(s) 1.34 0.54 0.04; Rh(s) -0.03 2.90 0.30; Rh(s) -2.76 2.84 0.02; Rh(s) -4.08 5.22 0.08; Rh(s) -1.40 5.29 0.03"}, "doubts": ["Some of these results are doubtful; see the notes after them."], "notes_on_the_results": {"doubts": ["In DFT 3 of its 4 starts didn't stay whole, and the lowest of those became BOC(CF3)(CHC(CF3)(O))* + 2 H*, so this minimum may be a high and short-lived one, whose energy is no guide to how strongly the face binds it."]}, "run_times": ["a search for a fragment's poses with the learned potential PET-MAD (117 atoms): 1,839 s on 16 vCPUs (Intel Xeon).", "relaxations with a learned potential, and not DFT (117 atoms): 40 s on one shared H100.", "rev-vdW-DF2 relaxation of a slab, 5 runs (100 to 117 atoms): 59 to 1,388 s each on 16 vCPUs (AMD EPYC, Intel Xeon).", "rev-vdW-DF2 single point on a slab, with a search for lower electronic states, 3 runs (100 to 117 atoms): 37 to 3,742 s each on 16 vCPUs (AMD EPYC, Intel Xeon).", "r²SCAN+rVV10 single point on a slab, with a search for lower electronic states, 2 runs (100 to 117 atoms): 352 to 482 s each on 16 vCPUs (AMD EPYC).", "optB88-vdW single point on a slab, with a search for lower electronic states, 2 runs (100 to 117 atoms): 75 to 343 s each on 16 vCPUs (AMD EPYC, Intel Xeon).", "RPBE single point on a slab, with a search for lower electronic states, 2 runs (100 to 117 atoms): 57 to 87 s each on 16 vCPUs (AMD EPYC).", "rev-vdW-DF2 force constants of an adsorbate by finite differences in the DFT code, 3 runs (117 atoms): 1,018 to 1,791 s each on 16 vCPUs (AMD EPYC)."]}